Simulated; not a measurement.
{"formula": "Ti3SnC", "space_group": "Cmcm", "property": "orbital make-up of the electronic states", "method": {"name": "r²SCAN, with Löwdin's projections of the states", "program": "our DFT code", "known_error": "In our tests on 61 crystals, our DFT code and VASP agreed within 0.05 eV on a centre and 1 point on a share nine times in ten, but another choice of orbitals often changes a share by 10 to 60% of itself, and typically moves a centre by 0.1 eV, or by 0.3 for an early metal's d and 0.7 for a metal's p."}, "notes": ["Our DFT code projects the states on free atoms' orbitals, made orthogonal by Löwdin's method, and our own script averages over energy, so counts and shares are approximate.", "A shell's centre is the mean energy of the middle 80% of its filled states, over all its element's atoms, and its marks are the means around their 10% and 90% points. Its count includes its share of the bonds, so a formally empty shell has one too.", "Energies are from the Fermi level, and states are counted down to −17 eV. A shell may have gaps between its marks, so its centre is a mean and needn't be a level. Weight in a distant band can pull a mark far out, and the centre too.", "Densities of states are of both spins, and are converged to about 5%, except beside narrow peaks and in dips. Those at the Fermi level are averaged over about 0.1 eV, so beside a steep edge they take in its tail.", "The rest of the states lies in shells that aren't named, such as most elements' outer s, or in no orbital, as between the atoms. Most metals' empty p shells aren't projected on, so their neighbours' counts and shares take in part of that weight.", "These states are calculated without spin–orbit coupling, which would split Sn 5p."], "structure": {"cell": {"a": 3.175, "b": 11.408, "c": 8.516}, "sites": [["Ti", "4c", 0, 0.0304, 0.25], ["Ti", "8f", 0, 0.3823, 0.0391], ["Sn", "4c", 0, 0.7448, 0.25], ["C", "4a", 0, 0, 0]], "relaxed_in": "r²SCAN", "starting_structure": "a calculated one from the Alexandria database"}, "values": {"filled_shells": {"Ti 3d": {"electrons_per_atom": 2.9, "centre_eV": -1.96, "lower_mark_eV": -5.5, "upper_mark_eV": -0.3}, "Sn 5s": {"electrons_per_atom": 1.4, "centre_eV": -8.12, "lower_mark_eV": -9.4, "upper_mark_eV": -4.7}, "Sn 5p": {"electrons_per_atom": 3.2, "centre_eV": -3.0, "lower_mark_eV": -5.7, "upper_mark_eV": -1.5}, "C 2p": {"electrons_per_atom": 3.4, "centre_eV": -3.6, "lower_mark_eV": -4.9, "upper_mark_eV": -2.4}}, "states_at_the_fermi_level_per_eV_per_atom": 0.54, "mean_states_per_eV_per_atom_in_ranges_from_the_fermi_level": {"−1.5 to 0 eV": 0.64, "−0.3 to 0 eV": 0.58, "0 to 0.3 eV": 0.68, "0 to 1.5 eV": 0.81}, "shares_at_the_fermi_level_percent": {"Ti 3d": 90, "Sn 5p": 4, "C 2p": 1, "the rest": 4}, "states_at_the_fermi_level_per_eV_per_atom_of_its_element": {"Ti 3d": 0.8, "Sn 5s": 0.009, "Sn 5p": 0.11, "C 2p": 0.04}}, "ground_state": {"method": "r²SCAN", "program": "our DFT code", "energy_above_hull_meV_per_atom": 0, "magnetic_order": "none"}, "notes_on_the_results": {"notes": ["Within 1.5 eV of the Fermi level the density of states, per eV and atom and averaged over about 0.1 eV, is highest (1.29) at +1.45 eV. Within 1.5 eV of the Fermi level it is lowest (0.39) at the lower end of that range."]}, "run_times": {"this_property": ["Our DFT code, r²SCAN single point with density of states (10 atoms, 576 k-points, 3,528-point k-mesh for the density of states): 36 s on 16 vCPUs (AMD EPYC)."]}}